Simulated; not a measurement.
{"formula": "Cu2ZrTeSeS", "space_group": "C2/m", "property": "effective masses", "method": {"name": "r²SCAN without spin–orbit coupling or phonons, as the bare bands' conductivity masses, averaged over each edge's carriers at 300 K", "program": "The DFT code and BoltzTraP2 26.3.1"}, "notes": ["A carrier's mass is the harmonic mean over directions.", "The distance to the next band is the least at one k-point, among the states within 0.1 eV of the edge.", "Spin–orbit coupling on its heavy atoms can change the masses markedly.", "Coordinates of k are in the reciprocal axes of the conventional cell.", "The remaining notes are on the crystal's structure and ground state.", "r²SCAN puts Cu's and Ag's filled d levels too high, so such a compound's gap is typically 0.6 to 1.1 eV too narrow, and can close."], "caution": "Some of these results are doubtful; see the notes after them.", "values": {"electron_mass_mₑ": 0.42, "electron_masses_by_direction_mₑ": {"along b": 0.19, "at 29° from the normal to the ab plane": 0.64, "at 11° from [10−1]": 2.4}, "electron_density_of_states_mass_mₑ": 0.64, "effective_density_of_conduction_states_at_300_K_per_cm3": 1.3e+19, "conduction_bottom_at": "zone-boundary point k = (0, 0, 0.5)", "distance_to_the_next_conduction_band_eV": 0.54, "hole_mass_mₑ": 0.48, "hole_masses_by_direction_mₑ": {"along b": 0.2, "at 30° from [10−1]": 1.2, "at 22° from [101]": 1.9}, "hole_density_of_states_mass_mₑ": 0.74, "effective_density_of_valence_states_at_300_K_per_cm3": 1.6e+19, "valence_top_at": "Γ", "distance_to_the_next_valence_band_eV": 0.29}, "structure": {"cell": {"a": 19.915, "b": 3.891, "c": 6.933, "beta": 101.23}, "sites": [["Cu", "4i", 0.0533, 0, 0.148], ["Cu", "4i", 0.2897, 0, 0.5632], ["Zr", "4i", 0.3491, 0, 0.9683], ["Te", "4i", 0.0727, 0, 0.782], ["Se", "4i", 0.2469, 0, 0.2175], ["S", "4i", 0.4041, 0, 0.6869]], "relaxed_in": "r²SCAN", "starting_structure": "a calculated one from the Open Quantum Materials Database"}, "ground_state": {"method": "r²SCAN", "program": "dft", "energy_above_hull_meV_per_atom": 64, "magnetic_order": "none"}, "notes_on_the_results": {"notes": ["The gap of these bands, 0.16 eV, is well under HSE06's with spin–orbit coupling, 0.48, so a light band's mass is probably too light."], "on_the_method": {"known_error": "These bands' gap is far from HSE06's, which our tests don't cover, and a light band's mass can then be off by a factor of two or more."}}, "run_times": {"this_property": ["r²SCAN single point with band energies, 6 runs (12 atoms, 96 k-points): from 12 s (bands at 64 k-points) to 46 s (bands at 320 k-points) on 16 vCPUs, summing to 2.8 min.", "BoltzTraP2, band interpolation and Boltzmann transport (12 atoms, 5 bands, 608 irreducible k-points): 25 s on 4 vCPUs (AMD EPYC).", "Together these used 46 vCPU-minutes."]}}